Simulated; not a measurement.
{"property": "adsorption energy", "adsorbate": "Br", "adsorbate_name": "bromine atom", "adsorbate_formula": "Br", "surface": "bare Co(0001)", "series": ["Adsorption of single atoms on bare Co(0001), changing the element", "Adsorption of Br on the close-packed faces of bare metals, changing the metal", "Adsorption of Br on the metals, nitrides and oxides that meet in selective deposition, changing the surface"], "definition": "The energy of the slab with one adsorbate, less those of the relaxed clean slab and the free adsorbate, so that a negative one means binding. It has no zero-point, thermal or spin–orbit term.", "method": "Plane-wave PAW DFT, with a dipole correction and Gaussian smearing of 0.2 eV, extrapolated to none. r²SCAN+rVV10 relaxed the slabs at a cutoff of 570 eV with a shifted 2×2 mesh, and their energies are single points with a shifted 3×3 mesh. rev-vdW-DF2, vdW-DF2 and RPBE each relaxed the lowest structure and its references again, with no search of its own (so a looser form may be lower in it) and with the slab scaled to its own lattice, at 510 eV (570 for vdW-DF2). The free adsorbate is in a box, at Γ with 0.01 eV of smearing. The DFT code's cutoffs are the middle of a smooth edge, and its single points have its search for lower electronic states. Its runs with the adsorbate are spin-polarised, with a free moment.", "slab": "The slab was cut from the bulk crystal, with 4 atomic layers. The lowest 2 are held at the bulk's places. Its cell has 64 Co, and one adsorbate on one side, which is 1.19 per nm².", "search": "The learned potential PET-MAD with D3 and another learned potential proposed poses from 128 starts and 8 further moves. DFT took a few steps in 4 trials, and went on to relax 3. The search didn't look for reactions with the surface or for sites beneath it, which may lie lower. Starts were put in contact, so a barrier may lie between the gas and a structure here.", "known_errors": "Against 21 measured energies of atoms, CH₃, CO and NO on late transition metals, most at a higher coverage than ours, r²SCAN+rVV10 failed our check. It missed them by 0.55 eV on average (23% of their mean), always binding too strongly, and changes between like cases by 0.14 eV (38%). The other methods' errors in the energies were 20% in rev-vdW-DF2, 8% in vdW-DF2 and 8% in RPBE. For CO and NO alone r²SCAN+rVV10's error was 51%, and it put CO on another site on 4 of 5 metals where it is measured on top. None of those adsorbates had Br. Against the RPA on its own structures, on Cu, Ru, Mo and TiN, r²SCAN+rVV10 bound molecules more strongly by 0.42 eV on average (44%, in 38 cases), and atoms and radicals by 0.45 eV (12%, in 17). rev-vdW-DF2 did so by 21% and 13%. In 70 random cases, two searches that were at least as thorough as this one differed by over 0.05 eV in five (by up to 1.2 eV, or about 50%), and in a sixth only one of them found a minimum with the molecule whole. So a lower structure is missed in a few per cent or more. In 25 cases, 1.3 to 2 times the area moved the energy by 0.02 eV on average (1%), and 0.19 at most. On ten metallic faces two more held layers moved CO's and O's energies by 0.06 eV on average (2%), and by 0.13 at most.", "adsorption_energy_eV": {"r²SCAN+rVV10": -3.68, "rev-vdW-DF2": -3.45, "vdW-DF2": -2.87, "RPBE": -2.9}, "the_same_from_half_of_Br2_eV": {"r²SCAN+rVV10": -2.51, "rev-vdW-DF2": -2.21, "vdW-DF2": -1.82, "RPBE": -1.78}, "in_r²SCAN+rVV10": {"geometry": {"about": "A bond here is a distance within 0.4 Å of the sum of two covalent radii, or 0.3 Å with H.", "binding": "It is bonded to 3 Co of the surface, in a hollow with an atom of the next layer beneath it.", "bonds_to_the_surface": {"adsorbate Br to surface Co": {"ang": [2.46, 2.47, 2.47], "bond_index_ICOBI": [0.24, 0.24, 0.24]}}, "height_of_its_lowest_Br_over_the_outermost_Co_ang": 2.04, "largest_move_in_the_slab_but_for_H_ang": {"Co": 0.09}, "shortest_distance_to_its_periodic_images_ang": 9.85}, "parts_of_the_energy_eV": {"straining_the_slab": 0.08, "joining_the_two_in_those_shapes": -3.76}, "rVV10's_term_within_the_whole_eV": -0.22, "bader_charges_e": {"net_on_the_adsorbate's_atoms": -0.46, "at_its_closest_bonds_before_and_after": {"surface Co": [-0.02, 0.09]}}, "work_function_clean_and_covered_eV": [5.11, 4.99], "d_band_centre_of_the_clean_site_from_the_fermi_level_eV": {"Co": -1.68}, "moments_muB": {"free_adsorbate": 1.0, "clean_slab": 114.54, "slab_with_the_adsorbate": 114.8, "of_which_on_the_adsorbate_by_hirshfeld": 0.09, "sum_of_the_slab's_atoms'_sizes_clean_and_covered": [114.6, 114.8]}, "vibrations": {"about": "Harmonic and unscaled. The slab is fixed but for atoms bonded to the adsorbate (unless 6.5 or more times as heavy as their partner), so some modes are partly the slab's. The zero-point change is with all of it fixed. The adsorbed list has only modes with over 12% of their kinetic energy on the adsorbate. Modes against the surface are rough, and those under 100 cm⁻¹ aren't listed.", "rougher_modes_mostly_of_the_slab's_atom_that_also_stretch_the_bond": [{"per_cm": 229, "largest_share_of_one_Br–Co_bond's_stretching": 0.26, "share_of_kinetic_energy_on_the_adsorbate": 0.02}, {"per_cm": 229, "largest_share_of_one_Br–Co_bond's_stretching": 0.21, "share_of_kinetic_energy_on_the_adsorbate": 0.02}, {"per_cm": 203, "largest_share_of_one_Br–Co_bond's_stretching": 0.24, "share_of_kinetic_energy_on_the_adsorbate": 0.03}, {"per_cm": 202, "largest_share_of_one_Br–Co_bond's_stretching": 0.17, "share_of_kinetic_energy_on_the_adsorbate": 0.02}], "change_of_zero_point_energy_on_adsorption_eV": 0.02}, "other_relaxed_structures": [{"binding": "It is bonded to 3 Co of the surface, in a hollow with no atom of the next layer beneath it.", "closest_bonds": ["adsorbate Br to surface Co, 2.46 Å", "adsorbate Br to surface Co, 2.46 Å"], "energy_from_the_same_zero_eV": -3.59}], "structure": {"about": "In Å, from the slab's nearest atom, with z along the outward normal.", "cell_ang": [[9.853, 0.0, 0.0], [-4.927, 8.533, 0.0], [0.0, 0.0, 23.0]], "adsorbate": ["Br -1.28 0.74 1.98"], "nearest_atoms_of_the_slab": ["Co 0.00 0.00 0.00", "Co -2.55 0.00 0.00", "Co -1.28 2.21 0.00", "Co -1.28 -2.13 -0.08", "Co -3.76 2.17 -0.08", "Co 1.21 2.17 -0.08", "Co -1.28 0.74 -1.95", "Co -3.74 -2.11 -0.08", "Co -4.98 0.02 -0.08", "Co 1.19 -2.11 -0.08"]}}, "as_the_other_functionals_relaxed_it": {"rev-vdW-DF2": {"lattice_longer_by_percent": 0.4, "bond_from_its_Br_to_Co_ang": 2.47}, "vdW-DF2": {"lattice_longer_by_percent": 3.6, "bond_from_its_Br_to_Co_ang": 2.6}, "RPBE": {"lattice_longer_by_percent": 2.0, "bond_from_its_Br_to_Co_ang": 2.52}}, "orbital_levels_from_the_vacuum_eV": {"about": "An empty level within 1.2 eV of the vacuum is left out.", "r²SCAN+rVV10": {"free_adsorbate": {"highest_filled": -7.73, "lowest_empty": -6.78}}}, "runs_below": "They are those on the slab with its adsorbate, and any that ran out of memory. The references' had like inputs, and are left out with their warnings. The first steps were stopped after six on purpose, which the DFT code can call a failure.", "run_times": ["relaxations with a learned potential, and not DFT (65 atoms): 6 s on one shared H100.", "search for poses with the learned potential PET-MAD-S 1.6.0 and D3 (65 atoms): 171 s on 16 vCPUs (Intel Xeon).", "r²SCAN+rVV10 first steps from several poses in the DFT code (65 atoms): 991 s on 8 vCPUs (AMD EPYC).", "r²SCAN+rVV10 relaxation (65 atoms): 163 s on 8 vCPUs (AMD EPYC).", "r²SCAN+rVV10 forces at displaced structures, for vibrations, in the DFT code, 2 runs (65 atoms): 2,459 to 4,760 s each on 8 vCPUs (AMD EPYC, Intel Xeon).", "r²SCAN+rVV10 single point, 2 runs (65 atoms): 214 to 521 s each on 16 vCPUs (AMD EPYC).", "rev-vdW-DF2 relaxation (65 atoms): 122 s on 8 vCPUs (AMD EPYC).", "rev-vdW-DF2 single point (65 atoms): 176 s on 16 vCPUs (AMD EPYC).", "vdW-DF2 relaxation (65 atoms): 126 s on 8 vCPUs (AMD EPYC).", "vdW-DF2 single point (65 atoms): 165 s on 16 vCPUs (AMD EPYC).", "RPBE relaxation (65 atoms): 86 s on 8 vCPUs (AMD EPYC).", "RPBE single point (65 atoms): 180 s on 16 vCPUs (AMD EPYC)."]}